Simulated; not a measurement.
{"formula": "Ag3InF6", "space_group": "R-3c", "property": "dielectric response", "method": {"name": "r²SCAN perturbation theory, at 0 K", "program": "dft", "known_error": "In our tests against measurements, in r²SCAN, electronic permittivities under 5, in transition metals' compounds, were typically 10% off (4 crystals), and static ones under 20 were 4% off (85, mostly measured at room temperature)."}, "notes": ["In our tests on crystals that have gaps under 1.5 eV and no Pb or Bi, the electronic permittivity was up to 40% off.", "The indices and the reflectance, at normal incidence, hold well below the gap and above the vibrations, and the polarisability is by Clausius and Mossotti's relation. A single permittivity is a mean over directions, and the single index and the reflectance follow from the mean electronic permittivity. The principal indices are listed lowest first, and the birefringence is their spread.", "Tensors have x along a and y in the plane of a and b, and a Born tensor is that of the atom at its site's listed position, with a row for each direction of the field.", "The listed frequencies are harmonic, at Γ and transverse, with each degenerate set given once. Stability away from Γ wasn't calculated.", "The remaining notes are on the crystal's structure and ground state.", "r²SCAN puts Cu's and Ag's filled d levels too high, so such a compound's gap is typically 1 to 2 eV too narrow, and can close."], "caution": "Some of these results are doubtful; see the notes after them.", "values": {"static_permittivity": 7.17, "electronic_permittivity": 2.78, "ionic_permittivity": 4.39, "refractive_index": 1.67, "principal_refractive_indices": [1.65, 1.676, 1.676], "birefringence": 0.025, "reflectance_below_the_gap": 0.063, "electronic_polarisability_Å3_per_formula_unit": 14.0, "static_permittivity_tensor": [[6.74, 0, 0], [0, 6.74, 0], [0, 0, 8.04]], "electronic_permittivity_tensor": [[2.81, 0, 0], [0, 2.81, 0], [0, 0, 2.72]], "born_charges_e": [{"site": "Ag", "mean": 1.34, "tensor": [[1.53, 0, 0], [0, 1.38, -0.06], [0, -0.09, 1.1]]}, {"site": "In", "mean": 3.15, "tensor": [[2.97, 0.09, 0], [-0.09, 2.97, 0], [0, 0, 3.51]]}, {"site": "F", "mean": -1.19, "tensor": [[-1.26, 0.18, 0.1], [0.21, -1.18, -0.14], [0.07, -0.11, -1.14]]}], "infrared_active_frequencies_cm-1": [28, 55, 62, 105, 109, 127, 132, 185, 195, 210, 218, 235, 415, 433, 433], "permittivity_that_each_adds": [0.26, 0.33, 0.0, 0.61, 0.21, 0.31, 0.14, 0.16, 0.54, 0.58, 0.71, 0.12, 0.2, 0.12, 0.12], "other_optical_frequencies_cm-1": [5, 52, 64, 72, 75, 82, 86, 110, 126, 129, 159, 162, 168, 214, 216, 260, 261, 284, 356, 390, 451, 474, 481], "highest_polar_longitudinal_frequency_cm-1": 468}, "structure": {"cell": {"a": 9.885, "c": 11.157}, "sites": [["Ag", "18e", 0.2243, 0, 0.25], ["In", "6b", 0, 0, 0], ["F", "36f", -0.0033, 0.1652, 0.6138]], "relaxed_in": "r²SCAN", "starting_structure": "a calculated one from the Open Quantum Materials Database"}, "ground_state": {"method": "r²SCAN", "program": "dft", "energy_above_hull_meV_per_atom": 33, "magnetic_order": "none"}, "notes_on_the_results": {"notes": ["The least direct gap is only 1.33 eV in r²SCAN, whose gaps are usually too narrow, so the electronic permittivity and the figures that grow with it may be too large. In our tests r²SCAN's ε∞ was 7% above measurement in GaAs, but 29% in Cu₂O, whose band edge has d states.", "Of the 4.39 that the ions add to the mean permittivity, 0.71 comes from the vibration at 218 cm⁻¹ (kinetic energy 85% F), 0.61 from that at 105 cm⁻¹ (42% F, 34% Ag and 24% In) and 0.58 from that at 210 cm⁻¹ (66% F and 30% In). The lowest vibration that adds 0.1 or more is at 28 cm⁻¹ (72% Ag, 18% In and 10% F), and adds 0.26. The polar vibrations' mean frequency, weighted by what each adds and taken over inverse squares, is 87 cm⁻¹.", "The lowest optical vibration's kinetic energy is 76% Ag and 24% F, and the highest one's 100% F.", "The lowest frequency is too near zero to tell whether the crystal would distort, since for such a vibration a real one under 20 cm⁻¹ can't be told from an imaginary one.", "The structure's symmetry forbids piezoelectricity.", "The remaining notes are on the crystal's structure and ground state.", "Another structure of this formula, one from the Materials Project in space group P2_1/c, lies 20 meV per atom below the crystal."]}, "run_times": {"this_property": ["r²SCAN DFPT Γ-point phonons, permittivity and Born charges with their ground state (20 atoms, 108 k-points, further k-points of its own for the field's response): 2.7 min on 16 vCPUs (AMD EPYC)."]}}